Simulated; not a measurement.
{"formula": "Sr2Ir3AuGe4", "space_group": "P-4m2", "property": "orbital make-up of the electronic states", "method": {"name": "r²SCAN, with Löwdin's projections of the states", "program": "our DFT code", "known_error": "In our tests on 61 crystals, our DFT code and VASP agreed within 0.05 eV on a centre and 1 point on a share nine times in ten, but another choice of orbitals often changes a share by 10 to 60% of itself, and typically moves a centre by 0.1 eV, or by 0.3 for an early metal's d and 0.7 for a metal's p."}, "notes": ["Our DFT code projects the states on free atoms' orbitals, made orthogonal by Löwdin's method, and our own script averages over energy, so counts and shares are approximate.", "A shell's centre is the mean energy of the middle 80% of its filled states, over all its element's atoms, and its marks are the means around their 10% and 90% points. Its count includes its share of the bonds, so a formally empty shell has one too.", "Energies are from the Fermi level, and states are counted down to −12 eV, or −17 for Ge 4s and Ge 4p. A shell may have gaps between its marks, so its centre is a mean and needn't be a level. Weight in a distant band can pull a mark far out, and the centre too.", "Densities of states are of both spins, and are converged to about 5%, except beside narrow peaks and in dips. Those at the Fermi level are averaged over about 0.1 eV, so beside a steep edge they take in its tail.", "The rest of the states lies in shells that aren't named, such as most elements' outer s, or in no orbital, as between the atoms. Most metals' empty p shells aren't projected on, so their neighbours' counts and shares take in part of that weight.", "The empty d shell of Sr is projected on for the shares, and not for the counts.", "The d shell of Sr is wide enough to take in part of the neighbours' states, so its weight at the Fermi level can be too high.", "These states are calculated without spin–orbit coupling, which would split Au 5d and Ir 5d."], "values": {"filled_shells": {"Ir 5d": {"electrons_per_atom": 8.2, "centre_eV": -2.75, "lower_mark_eV": -5.0, "upper_mark_eV": -1.0}, "Au 5d": {"electrons_per_atom": 9.6, "centre_eV": -5.5, "lower_mark_eV": -6.6, "upper_mark_eV": -3.5}, "Ge 4s": {"electrons_per_atom": 1.5, "centre_eV": -9.19, "lower_mark_eV": -10.8, "upper_mark_eV": -3.3}, "Ge 4p": {"electrons_per_atom": 3.0, "centre_eV": -3.73, "lower_mark_eV": -6.5, "upper_mark_eV": -0.6}}, "states_at_the_fermi_level_per_eV_per_atom": 0.59, "mean_states_per_eV_per_atom_in_ranges_from_the_fermi_level": {"−1.5 to 0 eV": 0.5, "−0.3 to 0 eV": 0.62, "0 to 0.3 eV": 0.6, "0 to 1.5 eV": 0.44}, "shares_at_the_fermi_level_percent": {"Ir 5d": 37, "Ge 4p": 31, "Sr 4d": 17, "Ge 4s": 3, "Au 5d": 3, "the rest": 8}, "states_at_the_fermi_level_per_eV_per_atom_of_its_element": {"Sr 4d": 0.49, "Ir 5d": 0.73, "Au 5d": 0.17, "Ge 4s": 0.051, "Ge 4p": 0.46}}, "structure": {"cell": {"a": 4.37, "c": 10.166}, "sites": [["Sr", "2g", 0, 0.5, 0.2553], ["Ir", "1a", 0, 0, 0], ["Ir", "2g", 0, 0.5, 0.6214], ["Au", "1b", 0.5, 0.5, 0], ["Ge", "1c", 0.5, 0.5, 0.5], ["Ge", "1d", 0, 0, 0.5], ["Ge", "2g", 0, 0.5, 0.8647]], "relaxed_in": "r²SCAN", "starting_structure": "a calculated one from the Alexandria database"}, "ground_state": {"method": "r²SCAN", "program": "our DFT code", "energy_above_hull_meV_per_atom": 110, "magnetic_order": "none"}, "notes_on_the_results": {"notes": ["Within 1.5 eV of the Fermi level the density of states, per eV and atom and averaged over about 0.1 eV, is highest (0.65) at −0.20 eV. Within 1.5 eV of the Fermi level it is lowest (0.29) at the upper end of that range."]}, "run_times": {"this_property": ["Our DFT code, r²SCAN single point with density of states, 2 runs (10 atoms, 256 k-points, 1,575-point k-mesh for the density of states): 21 to 24 s each on 16 vCPUs (AMD EPYC).", "Of these, the runs added for the analysis of the shells (methods run: r²SCAN) used 5.6 vCPU-minutes.", "Of these, the runs added for the analysis of the Fermi level (methods run: r²SCAN) used 6.4 vCPU-minutes.", "A calculation may also rest on runs that weren't added for it."]}}